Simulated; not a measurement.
{"material": "amorphous Al₃₈La₃₂Hf₃₀ oxide", "family": "amorphous high-κ oxides", "design": {"base": "La", "second": "Hf", "second_percent": 30, "third": "Al", "third_percent": 38, "fourth": null, "fourth_percent": 0, "nitrogen": 0}, "nominal_atomic_percent": {"Al": 14.34, "Hf": 11.32, "La": 12.08, "O": 62.26}, "method": "The learned potential PET-MAD-S 1.6 cooled 6 melts of about 98 atoms (starting temperature 4200 to 4500 K) at 92 to 99 K/ps, with its pressure corrected to DFT's, to 45% of their starting temperature, and then to 300 K in a few ps. r²SCAN+rVV10 then relaxed each glass's atoms and volume at 0 K. Springs kept the hot anions from pairing. So fast a quench leaves more disorder than a real glass has, and the composition may really crystallise or unmix. VASP then calculated the cells in r²SCAN+rVV10 at one k-point, without spin. A cell counts as relaxed if no force is over 0.15 eV/Å. A learned potential proposes how the ions follow a strain or a field, and directions in which it slides are pinned. That can leave one cell's modulus a fifth too high. The moduli are Voigt's averages, an upper bound. Neighbours are counted within 1.32 times the cation's usual distance to its three nearest anions, and their means are over the cations. The mean bond length averages each kind of bond's median. The formation energy is from the elements' crystals and molecules, whose runs had their own cutoff and k-meshes, with no correction. The electrons' responses are plain r²SCAN's. The spectrum is of independent electrons on a finer mesh, with the empty bands raised by HSE06's shift. Tauc's line is fitted where α is 30,000 to 200,000 per cm, and no gap is given where it ends well below the cells' lowest transitions. The index is at 633 nm, from ε∞ in a finite field, with that spectrum's dispersion.", "check_against_measurements": {"summary": "Against measurements on dense films and bulk glasses of oxides and oxynitrides, this method's mean error, and its root-mean-square error in a change, were: density 1% low and 5% (45 cases); Young's modulus 18% low and 21% (29 cases); index 1% high and 3% (34 cases); dielectric constant κ 3% low and 37% (76 cases); Tauc gap 13% low and 23% (31 cases, and 1 with no value). Over amorphous materials of all sorts, they were 1% high and 2% for 50 bond lengths, and 1% high and 13% for 53 coordination numbers. No formation energy or thermal conductivity was compared.", "properties": {"density": {"bar": "met", "least_change_taken_as_resolved": "12%"}, "Young's modulus": {"bar": "missed, with an error in a change of 21% (23% among films), against a bar of 11% and 64% for predicting no change", "least_change_taken_as_resolved": "26%"}, "refractive index": {"bar": "missed, with an error in a change of 4.1% among films, against a bar of 3.5% and 19% for predicting no change", "least_change_taken_as_resolved": "7%"}, "dielectric constant κ": {"bar": "missed, with an error in a change of 37% (45% among films), against a bar of 15% and 90% for predicting no change", "least_change_taken_as_resolved": "57%"}, "Tauc gap": {"bar": "missed, with an error in a change of 23%, against a bar of 9% and 39% for predicting no change", "least_change_taken_as_resolved": "26%"}, "mean bond length": {"bar": "missed, with an error in a change of 2.7% among films, against a bar of 2% and 22% for predicting no change", "least_change_taken_as_resolved": "4%"}, "mean coordination number": {"bar": "missed, with an error in a change of 13% (15% among films), against a bar of 10% and 69% for predicting no change", "least_change_taken_as_resolved": "17%"}}}, "known_limit": "In the comparison with measurements, five of nine films with much La or Zr had a calculated κ of 1.6 to 1.8 times the measured one, though two of LaLuO₃ had a third too little. So a rise in κ that comes from adding either may not be real.", "density_g_per_cm3": {"mean": 6.294, "standard_error": 0.082, "cells": 6}, "youngs_modulus_gpa": {"mean": 111.847, "standard_error": 5.828, "cells": 6}, "refractive_index": {"mean": 1.928, "standard_error": 0.009, "cells": 4}, "static_dielectric_constant": {"mean": 16.909, "standard_error": 0.661, "cells": 4}, "tauc_gap_ev": {"mean": 5.662, "standard_error": 0.065, "cells": 4}, "mean_coordination": {"mean": 5.843, "standard_error": 0.087, "cells": 6}, "mean_bond_length_angstrom": {"mean": 2.177, "standard_error": 0.009, "cells": 6}, "formation_energy_ev_per_atom": {"mean": -3.574, "standard_error": 0.007, "cells": 6}, "reuss_lower_bound_on_youngs_modulus_gpa": 95.275, "neighbours": {"Al": {"O": {"number": 4.353, "median_distance_angstrom": 1.786}}, "Hf": {"O": {"number": 6.194, "median_distance_angstrom": 2.1}}, "La": {"O": {"number": 7.296, "median_distance_angstrom": 2.518}}, "O": {"Al": {"number": 1.005, "median_distance_angstrom": 1.786}, "Hf": {"number": 1.128, "median_distance_angstrom": 2.1}, "La": {"number": 1.408, "median_distance_angstrom": 2.518}}}, "spectrum": {"note": "Near and below the gap it includes the defect states that so fast a quench leaves.", "photon_energy_ev": [4.7, 5.2, 5.7, 6.2, 6.7, 7.2, 7.7, 8.2, 8.7], "epsilon_2": [0.0, 0.0, 0.059, 0.321, 1.074, 2.422, 3.357, 3.838, 4.106]}, "notes_on_the_results": {"remarks": ["HSE06's highest filled and lowest empty levels at Γ, which may be a defect's, lie 5.31, 5.42, 5.35, 5.35 eV apart in the cells. It puts the six levels on each side of the gap 1.19 eV further apart, on average, than r²SCAN does.", "Tauc's line is fitted to the cells' mean r²SCAN spectrum of independent electrons, raised by that much, where α is 30,000 to 200,000 cm⁻¹. α first reaches 10,000 cm⁻¹ at 5.80 eV and 100,000 cm⁻¹ at 6.55 eV.", "The cells' own indices are 1.953, 1.914, 1.928, 1.917, and those cells' mean density is 6.219 g/cm³."]}, "run_times": ["melt and quench on the learned potential PET-MAD-S 1.6 (with VASP's single points, to correct its pressure), 6 runs (98 to 101 atoms): 3,887 to 5,449 s each on 4 vCPUs (Intel Xeon).", "r²SCAN+rVV10 relaxation in VASP, 6 runs (98 to 101 atoms): 343 to 942 s each on 16 vCPUs (AMD EPYC, Intel Xeon).", "r²SCAN response to a field in VASP, 4 runs (98 atoms): 1,644 to 2,717 s each on 16 vCPUs (AMD EPYC).", "r²SCAN+rVV10 force constants in VASP, 4 runs (98 atoms): 636 to 1,732 s each on 16 vCPUs (AMD EPYC).", "r²SCAN+rVV10 elastic constants in VASP, 6 runs (98 to 101 atoms): 1,160 to 1,899 s each on 16 vCPUs (AMD EPYC, Intel Xeon).", "HSE06 levels in VASP, 4 runs (98 atoms): 293 to 331 s each on 16 vCPUs (AMD EPYC).", "r²SCAN optical spectrum in VASP, 4 runs (98 atoms): 720 to 1,255 s each on 16 vCPUs (AMD EPYC)."]}